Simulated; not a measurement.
{"formula": "Tl3Y2PuS6", "space_group": "C2/m", "property": "magnetic ground state among collinear orders", "method": {"name": "r²SCAN+rVV10", "program": "dft", "known_error": "On compounds of Ce, Yb and the actinides in our tests, it told rightly whether a magnet has a net moment or is an antiferromagnet in 29 of 41, and gave moments to 30 of 43 that have no magnetic order."}, "notes": ["The moments are spins alone, and a site's is that within a sphere whose radius is about 0.4 of its atom's shortest bond.", "The values with spin–orbit coupling rest on a further run, with no atom moved and the spins started along c. All the others leave it out. A small change in an actinide's spin doesn't show that the coupling matters little.", "A partly filled 5f shell has several states in r²SCAN, and a calculation can end in one that is up to 0.1 eV per atom above the lowest, with another gap and another ranking of the magnetic orders.", "The moments on plutonium are the spins alone, without the orbital moment, which opposes the spin and is usually as large or larger. The real moments on plutonium, and their order, may be quite different, or they may vanish. With five 5f electrons plutonium's real moment is about 1 μB at most, and with six it is zero, so a larger spin here doesn't mean a larger real moment.", "r²SCAN puts the filled 5f levels of plutonium too high and the empty ones too low, so the real gap may be much wider than r²SCAN's.", "With spin–orbit coupling a gap in r²SCAN+rVV10 is usually too narrow, so it needn't be nearer the real one than the gap without.", "The nearest spins form triangles, whose three spins can't all be opposed. So a non-collinear order, which this search leaves out, may be lower."], "caution": "Some of these results are doubtful; see the notes after them.", "structure": {"cell": {"a": 6.987, "b": 12.095, "c": 7.78, "beta": 107.38}, "sites": [["Tl", "2a", 0, 0, 0], ["Tl", "4g", 0, 0.3341, 0], ["Y", "4h", 0, 0.1667, 0.5], ["Pu", "2d", 0, 0.5, 0.5], ["S", "4i", 0.2284, 0, 0.7], ["S", "8j", 0.2363, 0.3308, 0.7012]], "relaxed_in": "r²SCAN+rVV10", "starting_structure": "a calculated one from the Alexandria database"}, "values": {"magnetic_order": "antiferromagnetic", "kind_of_order_is_decided_in_this_method": true, "net_moment_μB_per_formula_unit": 0.0, "site_moments_μB": {"Pu": [4.71, -4.71]}, "with_spin_orbit": {"sizes_of_spin_moments_μB": {"Pu": 4.52}}, "without_it_on_the_same_k_points": {"sizes_of_spin_moments_μB": {"Pu": 4.71}}, "list_of_orders": [{"order": "the ground state's order (spins opposed in half of the Pu–Pu pairs at 6.98 Å, all at 7.00 Å and none at 7.78 Å)", "energy_meV_per_magnetic_atom": -0.7}, {"order": "spins opposed in all of the Pu–Pu pairs at 6.98 Å, none at 7.00 Å and all at 7.78 Å", "energy_meV_per_magnetic_atom": -0.6}, {"order": "spins opposed in none of the Pu–Pu pairs at 6.98 Å, none at 7.00 Å and all at 7.78 Å", "energy_meV_per_magnetic_atom": -0.3}, {"order": "spins opposed in all of the Pu–Pu pairs at 6.98 Å, none at 7.00 Å and none at 7.78 Å", "energy_meV_per_magnetic_atom": -0.1}, {"order": "parallel spins", "energy_meV_per_magnetic_atom": 0}]}, "ground_state": {"method": "r²SCAN+rVV10", "program": "dft", "energy_above_hull_meV_per_atom": 0}, "notes_on_the_results": {"notes": ["By their coarse meshes of k-points, the list's energies can be several meV off.", "Spins are opposed in 2/3 of the Pu–Pu pairs at 6.98 Å and in none at 7.78 Å. The spins form alternating (110) layers, 5.8 Å apart. With its spins parallel, the net moment is 5.00 μB per formula unit, which counts the spin outside the spheres too.", "This is the lowest state found from six collinear starts. The list's distances and energies, per Pu, are from rougher runs with fewer k-points, on the structure relaxed from parallel spins. With the two compared states relaxed and with the full k-points, this state lies 1.0 meV per Pu below parallel spins. The list leaves out further states, from 0.0 up.", "In its magnetic order, a distortion strains the crystal by up to 0.2% and shifts atoms by up to 0.02 Å, which is averaged out in the structure that is given."]}}